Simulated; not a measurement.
{"film": "NiSi", "face": "NiSi(111)", "precursor": "Ni(acac)2", "co_reactants": ["Si3H8"], "abbreviations": {"Hacac": "acetylacetone (enol), C5H8O2", "acac": "acetylacetonate, C5H7O2"}, "about": "A calculated cycle of thermal atomic layer deposition (ALD), in growth on one face of the film itself, so it says nothing of nucleation on another material. Its values are calculated, and use a measurement only where they say so. The precursor and the process may never have been tried, and volatility wasn't calculated. * marks an adsorbed species, (g) a gas and (s) a solid. Formulas show which atoms are joined, and no multiple bonds.", "caveat": "In rev-vdW-DF2's tests of this slab with Cl, CO and an adatom, a finer k-mesh than the energies' moved an energy of adsorption by up to 0.01 eV (0.8%), a wider cell (where the site was the same) by 0.009 eV (0.7%), and more held layers by 0.03 eV (2.3%), where the percentages are of those energies' mean size.", "series": ["Thermal ALD on NiSi(111) with Si3H8, in which the metal's precursor changes", "Thermal ALD on NiSi(111) from Ni(acac)2, in which the co-reactant changes", "Thermal ALD from Ni(acac)2 and Si3H8, in which the film or its face changes"], "conditions": "Ni(acac)2 at 10 Pa for 2 s, then Si3H8 at 100 Pa for 10 s, each followed by 5 s in vacuum.", "method": {"slab": "The slab was cut from the crystal at rev-vdW-DF2's lattice (a = 5.156, b = 3.364, c = 5.600 Å), and is 8.2 Å thick, with its lowest 57% of atoms held and Ni and Si outermost. In rev-vdW-DF2 it had the lowest surface energy, by only 1 to 3%, of 39 endings of 9 low-index faces that aren't polar, each in its smallest cell, at chemical potentials midway between those of the film's equilibria with its two neighbouring solids.", "dft": "Plane-wave PAW DFT in our DFT code. Each adsorbed fragment and each step was calculated alone on a slab about 11 to 14 Å wide. Learned potentials proposed poses and paths, and rev-vdW-DF2 gave the structures and the adsorbates' harmonic vibrations. r²SCAN+rVV10, optB88-vdW and RPBE are single points on those. optB88-vdW is close kin to rev-vdW-DF2, so their agreement shows little. RPBE has no dispersion, and can leave a molecule unbound on those structures, which acts as a false barrier to its landing, so its kinetics means little for bulky precursors.", "network": "The steps were listed by rule: the loss of each ligand, the scissions of small fragments, chosen transfers of H and of ligands, and the ways to volatile products. A step outside that list may be faster. A metal complex or silane that any of our cycles doses is taken only in the pose in which it lands, even where a step makes it on the face. Some have a form that is lower by 0.2 to about 2 eV, so such a step can be far too slow. A larger ligand breaks down only by the one or two routes that a rough search with the learned potential PET-MAD found easiest, and takes H in one order. That choice matters: for one Ru precursor, adding other cycles' carbon fragments cut the growth 7 to 600 times, and the precursor's own deposition thousands of times.", "rates": "Harmonic transition-state theory, on the adsorbates' own modes less a saddle's lowest, with those under 50 cm⁻¹ raised to that, and ideal gases with their full entropy. There's no tunnelling, and equivalent paths count once. Diffusion and a molecule's landing in its adsorbed state are assumed to have no barrier. An atom joins or leaves a solid, with no barrier, as a bare adatom. On a flat face a lone one usually lies well above the solid, so the last ligand may leave more easily at a real step or island. A metal atom can also do so with one of the face's O, as at a kink, and in a further run with one halogen. Either can give etching, which may or may not be real. Where DFT's layers of a compound film's own elements, or of Al or Zn, gather into islands, atoms also pass straight between those and the solids, which can speed etching as well as growth, though a step's values are a lone adatom's. Other atoms first have to leave theirs.", "simulation": "Our own mean-field rate equations, with 15 sites a nm² and nothing fitted to measurements, ran from the clean face for up to 100 cycles. Residues can go on building up for thousands, so even a growth that isn't marked as still changing may later fall, or stop. By-products never return, one with a metal, Si or B but no C or H leaves no faster than its vapour pressure in that functional allows (where it isn't also a reactant, and the calculated solids and 100 Pa of O2 can make it up; RPBE's is often many powers of ten above the others', and can give false etching), and the face keeps its structure. In a cycle, residues stay on top and block the face, and a solid that their chemical potentials favour is only noted. The precursor was also run by itself, on the steps that all its cycles on this face share, and once more with its metal's carbides, nitrides, oxides and phosphides free to grow and one atomic layer of the film within reach. Any carbon of its own can also become graphite, with no barrier, in a third such run, and in no other. In those three its own O, and its N except on a nitride, are crowded as its other fragments are. No other solid has a surface of its own, so the model can miss the growth of an oxide that ends a real window. The cycles ended sooner only where they repeated exactly, or were very slow to integrate. Any others are marked as still changing if their deposit varied by over 5% plus 0.005 atoms a nm² in the last 30, unless they swing. A swing's mean can depend on the time steps. The metal and each calculated compound of the film's two elements can grow, with no barrier to nucleation or to mixing, though a bare metal atom reaches a compound only through its pure solid, and one atomic layer of the earlier film can react in each cycle, or in the whole of a reactant's run by itself. Many windows rest on that depth. Si or B that nothing takes up stays adsorbed, so its dose limits itself by assumption. Bare foreign adatoms that are under 1e-20 a site name no solid, unless the face also holds islands of them, or bare carbon chains.", "crowding": "A fragment's binding weakens as in DFT's layers of it, or of one with the same two or more atoms other than H, and steeply beyond the densest, which a small cell can make too sharp for a large ligand. Any other, and NH3, is raised by the layer's spreading pressure times its van der Waals footprint, and if it's volatile by at most its binding. Any attraction in DFT's layers is left out, unless single atoms gather into islands. A gas with a calculated vapour pressure counts as volatile above 1e-4 Pa, a sharp switch that can itself start or stop the growth. Only this cycle's own layers lend their curves, so another cycle on this face may crowd the same fragment differently. A molecule that may lie on top of the layer takes almost no room, so one that evaporates slowly can pile up past a layer. A metal complex's saddle is raised as its reactants are, and any other by the mean of its two sides. There are no hydrogen bonds between unlike species, so NH3 and H2O are hindered too much. In 5678 of our rev-vdW-DF2 calculations of a fragment or a saddle in a layer of another, made after this rule was chosen, the mean rise was 0.52 eV, and 0.80 eV by this rule, whose mean error was 0.50 eV (77% of the rises' mean size). 40% of those layers were of O, CO, Cl or F, and 75% on pure metals. A full layer can jam, since a step's products need their whole size in it, which can give a false lack of growth. Growth can be very sensitive to those sizes: making one residue 7% smaller cut one cycle's a hundredfold, and giving fragments that differ only in H their own sizes, in place of one, moved some onsets by over 200 K, in several functionals alike. The model also assumes that H crowds only H, that bare metal atoms crowd only each other, that a co-reactant's own O, N, halogen, Si, B, Al or Zn species crowd only each other (but for O beside a halide or oxide precursor), and that all the rest crowd each other. In DFT's layers those groups do crowd each other. The assumption stands in for a real layer's defects and for reactions on top of it, so the groups' amounts can add up to more than a real face holds. One further run has a single group. Where a layer was calculated in two cells, and its lone fragment binds more strongly in the wider one than in the narrower, that gain is left out, as is any smaller repulsion."}, "checks_against_measurements": ["This model missed our pass mark against published processes (70% of each outcome right, and temperatures within 50 K, better than guessing their median and 75% in order). So did an earlier version, whose cases guided its changes. It ran at its own doses, on flat faces, and is fitted to no case, but wasn't built blind to any. Growth counted, self-limited or not, at any temperature that the paper tried, unless one foreign solid stayed favoured. The figures are rev-vdW-DF2's. Its new cases are too few for a pass. Of 6 processes that grew the metal, it grew it in 3, but all of those are just old cases with one more dose. In 6 that grew an oxide or a nitride, it grew no metal, but nothing else either. For 7 precursors, its temperatures of decomposition were a mean 219 K from the published ones (42% of the absolute temperature; +162 K with its sign), or 120 K (23%; +40 K) if their carbon can become graphite, against 85 K for guessing their median. Many of the published ones are only upper bounds, and one is disputed. On the old cases, which are no test of the changes, it grew the metal in 19 of the 24 that did (RPBE in 4, and rev-vdW-DF2 in 2 if every adsorbate crowds every other), and wrongly in 3 of the 11 that didn't. It was off by 78 K (16%; +58 K) in 18 lowest reported temperatures of growth, against 47 K for guessing, and by 267 K (50%; +255 K) in 8 of decomposition, or 126 K (24%; +37 K) with graphite, against 86 K. Temperatures outside 50 to 650 °C count as those ends, and without graphite 9 of the 15 precursors didn't decompose below 650 °C. Most of the processes that grew the metal burn the ligands of Ru, Rh or Ir, and none confirms the model's growth from a chloride, or of a silicide or an aluminide.", "Against the tabulated enthalpies of 26 whole reactions of 12 precursors (halides, carbonyls and RuO₄), for each molecule of precursor, the mean absolute error was 1.57 eV (47% of the mean size) in rev-vdW-DF2, 1.59 (47%) in r²SCAN+rVV10, 1.94 (57%) in optB88-vdW and 1.76 (52%) in RPBE. Every one was too far uphill in every method, so the methods' spread doesn't show this error. VASP repeated three of them in all but RPBE, and was a further 0.05 to 0.36 eV uphill (2% to 13% of the error). In rev-vdW-DF2, 93 differences between them of over 0.3 eV (5.1 on average) were 15% off, and 95% had the right sign. So rev-vdW-DF2 missed our pass mark (0.5 eV and 15%). For 3 that burn two precursors' ligands, the mean absolute error was 5.53 eV (8.9% of the mean size) in rev-vdW-DF2, 4.46 (7.1%) in r²SCAN+rVV10, 5.67 (9.1%) in optB88-vdW and 4.88 (7.8%) in RPBE. So rev-vdW-DF2 missed our pass mark (the same).", "Against 15 barriers of small molecules on Ru, Rh, Ir and NiAl, derived from measurements (three are those of functionals that match molecular beams, one of them RPBE), the mean absolute error was 0.41 eV (46% of the mean size) in rev-vdW-DF2, 0.50 (55%) in r²SCAN+rVV10, 0.35 (39%) in optB88-vdW and 0.16 (18%) in RPBE. On average rev-vdW-DF2 put the 7 from the gas 0.56 eV (77%) too low, the 5 splittings on the surface 0.29 eV (31%) too low and the 3 recombinations 0.28 eV (22%) too high. In rev-vdW-DF2, 29 differences between them of over 0.2 eV (0.87 on average) were 58% off, and 86% had the right sign. So rev-vdW-DF2 missed our pass mark (0.2 eV and 25%, with differences under 50% off and 85% right in sign). RPBE met it. Trends between faces are barely tested. No measured case had a halogen, a precursor or a large ligand, or was on Mo or a silicide.", "Against 9 binding energies of H, O and small molecules on Ru, Rh and Ir, derived from measurements, the mean absolute error was 0.33 eV (29% of the mean size) in rev-vdW-DF2, 0.49 (43%) in r²SCAN+rVV10, 0.33 (29%) in optB88-vdW and 0.29 (25%) in RPBE. In rev-vdW-DF2, all of them were too strong. RPBE's error is mostly that of NH₃ and two alkanes, which it binds too weakly or not at all. In rev-vdW-DF2, 7 differences between them of over 0.2 eV (0.61 on average) were 25% off, and 100% had the right sign. So rev-vdW-DF2 missed our pass mark (0.2 eV and 25%, with differences under 50% off and 85% right in sign). Trends between faces are barely tested. No measured case had a halogen, a precursor or a large ligand, or was on Mo or a compound."], "this_network": {"fragments": 80, "steps": {"with a saddle": 109, "with no saddle on their lowest proposed path": 2, "with an estimated top": 1}, "layers": 15}, "how_steps_are_given": "Each functional's list is the reaction energy and the barrier (electronic, in eV), and log10 of the rate constant per second at 200, 300 and 400 °C. All are for the bare face, and count from reactants that lie apart, so crowding changes them. A rate is the constant times each reactant's coverage, and a landing's is for one site at its dose's pressure. The bonds and the prefactor are rev-vdW-DF2's, and the prefactor goes with the electronic barrier at 300 °C. The lists of fastest steps rank only scissions, chosen transfers and desorption, and not additions or most other reverse steps, which may be faster.", "cycle": {"simulation": "rev-vdW-DF2's at 575 °C", "outcome": "self-limited growth, off the film's composition, with solid C favoured", "its last cycle's balance for each Ni atom, to two figures, without traces but with side reactions, which an endless supply of gas can make huge": "Ni(acac)2(g) + 0.67 Si3H8(g) → NiSi2(s) + 0.62 CH3CCH(g) + 1.9 C2H2(g) + 4 CO(g) + 6.4 H2(g)", "route": "One closed route along that cycle's net flows, for one unit of NiSi2. Others run beside it, so its net reaction needn't be the balance.", "net": {"reaction": "Ni(acac)2(g) + 2/3 Si3H8(g) → NiSi2(s) + 3 C2H2(g) + 4 CO(g) + 20/3 H2(g)", "electronic energy, and free energy at 200, 300 and 400 °C with each gas at 1 bar, in eV": {"rev-vdW-DF2": [11.83, 2.39, 0.74, -0.93], "r²SCAN+rVV10": [13.04, 3.6, 1.95, 0.29], "optB88-vdW": [11.78, 2.35, 0.69, -0.97], "RPBE": [10.54, 1.1, -0.55, -2.21]}, "agreement": "The functionals disagree on the sign at 300 °C, where they differ by up to 2.50 eV, or 254% of its mean size.", "by_other_methods": {"about": "Enthalpy at 298 K, partly from measurement. The gases and the solid's free atoms are in each method, in Gaussians, with rev-vdW-DF2's vibrations. The atoms condense by their elements' measured enthalpies of sublimation (CRC Handbook, 2000), and a compound forms from its elements in rev-vdW-DF2. It has no spin–orbit coupling, whose lowering of a heavy atom would put deposition further downhill. No rate or simulation uses it. Against the tabulated enthalpies of 12 reductions of gaseous halides and oxides by H₂, the mean absolute error was 0.46 eV (20% of the mean size) in ωB97M-V, 0.55 (23%) in ωB97M(2) and 0.35 (15%) in CCSD(T). So ωB97M-V missed our pass mark (0.5 eV and 15%). On the 26 reactions by which the slabs' methods were checked, the mean absolute error was 0.72 eV (21% of the mean size) in ωB97M-V, 0.85 (25%) in ωB97M(2) and 0.32 (9.4%) in CCSD(T). On the 3 that burn ligands, the mean absolute error was 1.68 eV (2.7% of the mean size) in ωB97M-V, 1.68 (2.7%) in ωB97M(2) and 0.32 (2.1%) in CCSD(T) (on the 1 that gave a value). No scored case had Rh or Ir. The double hybrid ωB97M(2) can break down on Ni and Co complexes: it gives 4.0 eV for Ni(CO)4 → Ni + 4 CO, over twice CCSD(T)'s 1.9. No scored case had Co.", "enthalpy_at_25_°C_eV": {"CCSD(T)": 8.44, "ωB97M-V": 8.94, "ωB97M(2)": 9.27}}}, "doses": [{"dose": "Ni(acac)2", "sum": "Ni(acac)2(g) + C2* + 2 Si* → NiSi2(s) + 1/2 CH2CCC* + 3 C2H2(g) + 4 CO(g) + 7/2 H2(g)", "steps": [{"step": "Ni(acac)2(g) → Ni(acac)2*", "rev-vdW-DF2": [-2.47, 0.0, 3.7, 3.7, 3.6], "r²SCAN+rVV10": [-2.86, 0.0, 3.7, 3.7, 3.6], "optB88-vdW": [-2.65, 0.0, 3.7, 3.7, 3.6], "RPBE": [-0.01, 0.0, -3.5, -3.4, -3.3]}, {"step": "Ni(acac)2* → Ni(acac)* + acac*", "note": "Its top is the highest of several saddles.", "rev-vdW-DF2": [-2.69, 0.05, 11.9, 12.0, 12.0], "r²SCAN+rVV10": [-2.8, 0.0, 13.0, 13.1, 13.1], "optB88-vdW": [-2.44, 0.07, 11.7, 11.8, 11.9], "RPBE": [-2.45, 0.22, 10.1, 10.5, 10.8], "bonds_at_the_saddle": "Ni–O 1.95 Å", "log10_prefactor": 12.4}, {"step": "Ni(acac)* → Ni* + acac*", "note": "Its lowest proposed path had no saddle. Any further barrier is the height of a pose on that path over the lowest one.", "rev-vdW-DF2": [-0.37, 0.15, 11.6, 11.9, 12.2], "r²SCAN+rVV10": [-0.41, 0.16, 11.5, 11.9, 12.2], "optB88-vdW": [-0.39, 0.12, 11.9, 12.2, 12.5], "RPBE": [-0.25, 0.08, 12.4, 12.6, 12.8], "log10_prefactor": 13.3}, {"step": "acac* → CH3C(O)CHC(CH2)O* + H*", "times": "1/2", "rev-vdW-DF2": [-0.23, 0.78, 5.7, 6.9, 7.7], "r²SCAN+rVV10": [-0.35, 0.81, 5.3, 6.6, 7.4], "optB88-vdW": [-0.24, 0.78, 5.7, 6.9, 7.7], "RPBE": [-0.14, 0.84, 5.0, 6.3, 7.2], "bonds_at_the_saddle": "C–H 1.50 Å", "log10_prefactor": 13.7}, {"step": "CH3C(O)CHC(CH2)O* → CH3CCHC(CH2)O* + O*", "times": "1/2", "rev-vdW-DF2": [-0.69, 0.74, 5.6, 7.0, 7.9], "r²SCAN+rVV10": [-0.77, 0.78, 5.2, 6.6, 7.6], "optB88-vdW": [-0.7, 0.73, 5.7, 7.0, 8.0], "RPBE": [-0.58, 0.93, 3.7, 5.4, 6.6], "bonds_at_the_saddle": "C–O 1.95 Å", "log10_prefactor": 13.5}, {"step": "acac* → CH3C(CH)O* + CH3CO*", "times": "3/2", "rev-vdW-DF2": [-0.45, 0.75, 5.6, 6.9, 7.9], "r²SCAN+rVV10": [-0.6, 0.79, 5.2, 6.6, 7.6], "optB88-vdW": [-0.43, 0.69, 6.3, 7.5, 8.4], "RPBE": [-0.65, 0.6, 7.2, 8.3, 9.0], "bonds_at_the_saddle": "C–C 2.30 Å", "log10_prefactor": 13.6}, {"step": "CH3CCHC(CH2)O* → CH3CCHCCH2* + O*", "times": "1/2", "rev-vdW-DF2": [-1.31, 1.13, 2.2, 4.2, 5.7], "r²SCAN+rVV10": [-1.45, 1.21, 1.4, 3.5, 5.1], "optB88-vdW": [-1.34, 1.05, 3.1, 5.0, 6.3], "RPBE": [-1.36, 0.94, 4.2, 5.9, 7.1], "bonds_at_the_saddle": "C–O 2.30 Å", "log10_prefactor": 14.2}, {"step": "CH3CCHCCH2* → CH3CCHCCH* + H*", "times": "1/2", "rev-vdW-DF2": [-0.22, 1.01, 4.3, 6.0, 7.1], "r²SCAN+rVV10": [-0.39, 1.03, 4.1, 5.8, 7.0], "optB88-vdW": [-0.22, 0.99, 4.5, 6.1, 7.3], "RPBE": [-0.09, 0.97, 4.8, 6.3, 7.4], "bonds_at_the_saddle": "C–H 1.56 Å", "log10_prefactor": 14.8}, {"step": "CH3CCHCCH* → CH3CCHC* + CH*", "times": "1/2", "rev-vdW-DF2": [0.33, 1.7, -4.2, -1.1, 1.1], "r²SCAN+rVV10": [0.28, 1.75, -4.7, -1.5, 0.7], "optB88-vdW": [0.3, 1.66, -3.8, -0.8, 1.3], "RPBE": [0.21, 1.58, -2.9, 0.0, 2.0], "bonds_at_the_saddle": "C–C 2.50 Å", "log10_prefactor": 13.8}, {"step": "CH3C(CH)O* → CH3CCH* + O*", "times": "3/2", "rev-vdW-DF2": [-0.78, 1.05, 1.4, 3.2, 4.6], "r²SCAN+rVV10": [-0.9, 1.19, -0.2, 2.0, 3.5], "optB88-vdW": [-0.8, 1.04, 1.4, 3.3, 4.6], "RPBE": [-0.68, 1.28, -1.1, 1.2, 2.8], "bonds_at_the_saddle": "C–O 1.81 Å", "log10_prefactor": 12.5}, {"step": "CH3CCHC* → CH2CCHC* + H*", "times": "1/2", "rev-vdW-DF2": [0.15, 1.29, -0.2, 1.9, 3.4], "r²SCAN+rVV10": [0.05, 1.27, -0.1, 2.0, 3.5], "optB88-vdW": [0.19, 1.42, -1.6, 0.8, 2.4], "RPBE": [0.41, 1.58, -3.3, -0.7, 1.2], "bonds_at_the_saddle": "C–H 1.55 Å", "log10_prefactor": 13.3}, {"step": "CH2CCHC* → CH2CCC* + H*", "times": "1/2", "rev-vdW-DF2": [-0.2, 1.5, -1.3, 1.3, 3.1], "r²SCAN+rVV10": [-0.38, 1.46, -0.8, 1.7, 3.4], "optB88-vdW": [-0.2, 1.57, -2.1, 0.7, 2.6], "RPBE": [-0.08, 1.64, -2.8, 0.0, 2.1], "bonds_at_the_saddle": "C–H 1.70 Å", "log10_prefactor": 14.5}, {"step": "CH3CCH* → CH2CCH* + H*", "times": "3/2", "rev-vdW-DF2": [0.01, 1.2, 1.1, 3.1, 4.5], "r²SCAN+rVV10": [-0.07, 1.2, 1.1, 3.1, 4.5], "optB88-vdW": [0.02, 1.3, 0.1, 2.2, 3.8], "RPBE": [0.16, 1.39, -0.9, 1.4, 3.1], "bonds_at_the_saddle": "C–H 1.62 Å", "log10_prefactor": 13.6}, {"step": "CH2CCH* → CHCCH* + H*", "times": "3/2", "rev-vdW-DF2": [-0.11, 1.24, 1.3, 3.3, 4.7], "r²SCAN+rVV10": [-0.23, 1.22, 1.5, 3.5, 4.9], "optB88-vdW": [-0.09, 1.28, 0.8, 2.9, 4.4], "RPBE": [0.05, 1.37, -0.1, 2.2, 3.8], "bonds_at_the_saddle": "C–H 1.67 Å", "log10_prefactor": 14.2}, {"step": "CH3CO* → CH3C* + O*", "times": "3/2", "rev-vdW-DF2": [-0.76, 0.59, 7.1, 8.1, 8.9], "r²SCAN+rVV10": [-0.85, 0.6, 6.9, 8.0, 8.7], "optB88-vdW": [-0.78, 0.57, 7.3, 8.3, 9.0], "RPBE": [-0.65, 0.79, 5.0, 6.4, 7.4], "bonds_at_the_saddle": "C–O 1.98 Å", "log10_prefactor": 13.3}, {"step": "CHCCH* → CHC* + CH*", "times": "3/2", "rev-vdW-DF2": [0.71, 1.85, -6.0, -2.7, -0.3], "r²SCAN+rVV10": [0.72, 1.88, -6.3, -2.9, -0.5], "optB88-vdW": [0.69, 1.88, -6.3, -2.9, -0.5], "RPBE": [0.68, 2.02, -7.8, -4.1, -1.5], "bonds_at_the_saddle": "C–C 2.10 Å", "log10_prefactor": 13.6}, {"step": "CH3C* → CH2C* + H*", "times": "3/2", "rev-vdW-DF2": [-0.26, 0.89, 4.4, 5.8, 6.8], "r²SCAN+rVV10": [-0.45, 0.83, 5.0, 6.3, 7.2], "optB88-vdW": [-0.26, 0.9, 4.2, 5.6, 6.7], "RPBE": [-0.15, 1.04, 2.7, 4.4, 5.6], "bonds_at_the_saddle": "C–H 1.59 Å", "log10_prefactor": 13.6}, {"step": "CH2C* → CHC* + H*", "times": "3/2", "rev-vdW-DF2": [0.51, 1.58, -1.6, 1.1, 3.0], "r²SCAN+rVV10": [0.53, 1.68, -2.6, 0.2, 2.2], "optB88-vdW": [0.51, 1.59, -1.7, 1.0, 2.9], "RPBE": [0.53, 1.65, -2.3, 0.5, 2.4], "bonds_at_the_saddle": "C–H 1.90 Å", "log10_prefactor": 15.0}, {"step": "C2* → 2 C*", "rev-vdW-DF2": [0.35, 1.96, -7.2, -3.6, -1.1], "r²SCAN+rVV10": [0.06, 2.13, -9.0, -5.1, -2.3], "optB88-vdW": [0.35, 1.92, -6.8, -3.3, -0.8], "RPBE": [0.31, 1.99, -7.5, -3.8, -1.3], "bonds_at_the_saddle": "C–C 2.45 Å", "log10_prefactor": 13.6}, {"step": "CH* → C* + H*", "times": "2", "rev-vdW-DF2": [0.42, 1.76, -4.0, -1.0, 1.2], "r²SCAN+rVV10": [0.24, 1.87, -5.2, -1.9, 0.4], "optB88-vdW": [0.39, 1.78, -4.2, -1.2, 1.0], "RPBE": [0.43, 1.78, -4.2, -1.2, 1.0], "bonds_at_the_saddle": "C–H 1.73 Å", "log10_prefactor": 14.5}, {"step": "CHC* + H* → C2H2*", "times": "3", "rev-vdW-DF2": [-0.7, 1.15, 1.6, 3.6, 5.1], "r²SCAN+rVV10": [-0.73, 1.25, 0.6, 2.8, 4.4], "optB88-vdW": [-0.7, 1.21, 1.0, 3.2, 4.7], "RPBE": [-0.82, 1.25, 0.6, 2.8, 4.3], "bonds_at_the_saddle": "C–H 1.88 Å", "log10_prefactor": 13.8}, {"step": "C2H2* → C2H2(g)", "times": "3", "rev-vdW-DF2": [2.81, 2.81, -11.8, -6.8, -3.2], "r²SCAN+rVV10": [3.17, 3.17, -15.7, -9.9, -5.9], "optB88-vdW": [2.72, 2.72, -10.8, -5.9, -2.5], "RPBE": [2.24, 2.24, -5.7, -1.7, 1.1], "log10_prefactor": 18.0}, {"step": "C* + O* → CO*", "times": "4", "rev-vdW-DF2": [1.06, 2.01, -8.1, -4.3, -1.7], "r²SCAN+rVV10": [1.48, 2.35, -11.7, -7.3, -4.3], "optB88-vdW": [1.08, 2.03, -8.2, -4.5, -1.8], "RPBE": [0.68, 2.07, -8.6, -4.8, -2.1], "bonds_at_the_saddle": "C–O 2.00 Å", "log10_prefactor": 13.4}, {"step": "CO* → CO(g)", "times": "4", "rev-vdW-DF2": [1.01, 1.01, 5.8, 7.6, 8.7], "r²SCAN+rVV10": [1.08, 1.08, 5.2, 7.0, 8.3], "optB88-vdW": [0.98, 0.98, 6.2, 7.8, 9.0], "RPBE": [0.68, 0.68, 9.4, 10.5, 11.2], "log10_prefactor": 16.5}, {"step": "2 H* → H2*", "times": "7/2", "rev-vdW-DF2": [1.15, 1.33, -0.4, 2.0, 3.7], "r²SCAN+rVV10": [1.43, 1.52, -2.3, 0.4, 2.3], "optB88-vdW": [1.15, 1.39, -1.0, 1.5, 3.2], "RPBE": [1.08, 1.35, -0.6, 1.8, 3.5], "bonds_at_the_saddle": "H–H 0.88 Å", "log10_prefactor": 13.7}, {"step": "H2* → H2(g)", "times": "7/2", "rev-vdW-DF2": [0.07, 0.07, 10.9, 10.9, 10.8], "r²SCAN+rVV10": [0.06, 0.06, 11.0, 11.0, 10.9], "optB88-vdW": [0.08, 0.08, 10.7, 10.7, 10.7], "RPBE": [-0.02, 0.0, 11.8, 11.6, 11.4], "log10_prefactor": 11.5}, {"step": "Ni* → Ni(s)", "reaction_energy_eV": {"rev-vdW-DF2": 0.51, "r²SCAN+rVV10": 0.51, "optB88-vdW": 0.49, "RPBE": 0.59}}, {"step": "1/2 Ni(s) + Si* → 1/2 NiSi2(s)", "times": "2", "reaction_energy_eV": {"rev-vdW-DF2": -0.02, "r²SCAN+rVV10": 0.07, "optB88-vdW": -0.04, "RPBE": 0.0}}]}, {"dose": "Si3H8", "sum": "2/3 Si3H8(g) + 1/2 CH2CCC* → 19/6 H2(g) + C2* + 2 Si*", "steps": [{"step": "Si3H8(g) → Si3H8*", "times": "2/3", "rev-vdW-DF2": [-0.6, 0.0, 4.9, 4.9, 4.8], "r²SCAN+rVV10": [-0.63, 0.0, 4.9, 4.9, 4.8], "optB88-vdW": [-0.67, 0.0, 4.9, 4.9, 4.8], "RPBE": [0.28, 0.28, -2.0, -1.3, -0.8]}, {"step": "Si3H8* → SiH3SiHSiH3* + H*", "times": "2/3", "note": "Its lowest proposed path had no saddle. Any further barrier is the height of a pose on that path over the lowest one.", "rev-vdW-DF2": [-1.34, 0.0, 13.0, 13.1, 13.1], "r²SCAN+rVV10": [-1.53, 0.0, 13.0, 13.1, 13.1], "optB88-vdW": [-1.34, 0.0, 13.0, 13.1, 13.1], "RPBE": [-1.32, 0.0, 13.0, 13.1, 13.1], "log10_prefactor": 13.1}, {"step": "SiH3SiHSiH3* → SiH3SiH* + SiH3*", "times": "2/3", "rev-vdW-DF2": [-0.57, 0.48, 7.6, 8.5, 9.1], "r²SCAN+rVV10": [-0.66, 0.5, 7.4, 8.3, 9.0], "optB88-vdW": [-0.52, 0.57, 6.6, 7.7, 8.4], "RPBE": [-0.53, 0.72, 5.1, 6.4, 7.3], "bonds_at_the_saddle": "Si–Si 3.07 Å", "log10_prefactor": 12.7}, {"step": "CH2CCC* → CH2C* + C2*", "times": "1/2", "rev-vdW-DF2": [0.51, 2.04, -6.9, -3.2, -0.6], "r²SCAN+rVV10": [0.47, 2.25, -9.1, -5.0, -2.1], "optB88-vdW": [0.49, 1.97, -6.1, -2.6, 0.0], "RPBE": [0.43, 1.79, -4.2, -1.0, 1.3], "bonds_at_the_saddle": "C–C 2.08 Å", "log10_prefactor": 14.8}, {"step": "SiH3SiH* → SiH3* + SiH*", "times": "2/3", "rev-vdW-DF2": [-1.04, 0.27, 9.8, 10.2, 10.6], "r²SCAN+rVV10": [-1.26, 0.15, 11.1, 11.3, 11.5], "optB88-vdW": [-0.92, 0.38, 8.6, 9.3, 9.7], "RPBE": [-0.97, 0.39, 8.5, 9.2, 9.7], "bonds_at_the_saddle": "Si–Si 2.51 Å", "log10_prefactor": 12.6}, {"step": "CH2C* → CHC* + H*", "times": "1/2", "values": "as above"}, {"step": "CHC* → C2* + H*", "times": "1/2", "rev-vdW-DF2": [-0.03, 0.98, 4.4, 6.0, 7.2], "r²SCAN+rVV10": [-0.16, 0.91, 5.1, 6.6, 7.7], "optB88-vdW": [-0.06, 1.01, 4.1, 5.7, 6.9], "RPBE": [0.04, 1.13, 2.8, 4.7, 6.0], "bonds_at_the_saddle": "C–H 1.85 Å", "log10_prefactor": 14.6}, {"step": "SiH3* → SiH2* + H*", "times": "4/3", "rev-vdW-DF2": [-0.44, 0.41, 8.4, 9.1, 9.5], "r²SCAN+rVV10": [-0.56, 0.31, 9.4, 9.9, 10.3], "optB88-vdW": [-0.39, 0.54, 7.0, 7.9, 8.6], "RPBE": [-0.4, 0.5, 7.4, 8.2, 8.8], "bonds_at_the_saddle": "Si–H 2.18 Å", "log10_prefactor": 12.6}, {"step": "SiH2* → SiH* + H*", "times": "4/3", "rev-vdW-DF2": [-0.92, 0.3, 9.6, 10.0, 10.4], "r²SCAN+rVV10": [-1.16, 0.25, 10.1, 10.5, 10.8], "optB88-vdW": [-0.81, 0.41, 8.3, 9.0, 9.5], "RPBE": [-0.87, 0.34, 9.1, 9.6, 10.0], "bonds_at_the_saddle": "Si–H 1.81 Å", "log10_prefactor": 12.7}, {"step": "SiH* → Si* + H*", "times": "2", "rev-vdW-DF2": [-0.28, 0.56, 7.5, 8.5, 9.2], "r²SCAN+rVV10": [-0.32, 0.56, 7.5, 8.5, 9.2], "optB88-vdW": [-0.27, 0.62, 6.9, 8.0, 8.8], "RPBE": [-0.26, 0.6, 7.1, 8.2, 8.9], "bonds_at_the_saddle": "Si–H 2.02 Å", "log10_prefactor": 13.5}, {"step": "2 H* → H2*", "times": "19/6", "values": "as above"}, {"step": "H2* → H2(g)", "times": "19/6", "values": "as above"}]}]}, "competing_reactions": {"fastest_steps_of_each_reactant_and_ligand": {"Ni(acac)2*": [{"step": "Ni(acac)2* → Ni(acac)* + acac*", "values": "as above"}, {"step": "Ni(acac)2* → Ni(CH3C(O)CHC(CH2)O)(acac)* + H*", "note": "Its top is the highest of several saddles.", "rev-vdW-DF2": [-1.86, 0.47, 9.0, 9.6, 10.0], "r²SCAN+rVV10": [-2.04, 0.49, 8.8, 9.4, 9.8], "optB88-vdW": [-1.75, 0.64, 7.1, 8.0, 8.6], "RPBE": [-1.66, 0.74, 6.0, 7.1, 7.9], "bonds_at_the_saddle": "C–H 1.60 Å", "log10_prefactor": 13.6}, {"step": "Ni(acac)2* + H* → Ni(acac)* + Hacac*", "note": "Its top isn't a converged saddle, but is held where a learned potential's was.", "rev-vdW-DF2": [-1.57, 0.71, 4.4, 5.8, 6.7], "r²SCAN+rVV10": [-1.61, 1.01, 1.2, 3.1, 4.4], "optB88-vdW": [-1.23, 0.87, 2.7, 4.3, 5.5], "RPBE": [-1.19, 0.7, 4.5, 5.8, 6.8], "log10_prefactor": 12.0}, {"step": "Ni(acac)2* → Ni(acac)2(g)", "rev-vdW-DF2": [2.47, 2.47, -6.0, -1.5, 1.7], "r²SCAN+rVV10": [2.86, 2.86, -10.2, -4.9, -1.3], "optB88-vdW": [2.65, 2.65, -8.0, -3.1, 0.3], "RPBE": [0.01, 0.01, 13.0, 13.1, 13.1], "log10_prefactor": 20.2}], "Si3H8*": [{"step": "Si3H8* → SiH3SiHSiH3* + H*", "values": "as above"}, {"step": "Si3H8* → SiH3SiH2SiH2* + H*", "rev-vdW-DF2": [-1.22, 0.0, 12.4, 12.3, 12.2], "r²SCAN+rVV10": [-1.47, 0.0, 13.0, 13.1, 13.1], "optB88-vdW": [-1.14, 0.15, 10.6, 10.8, 10.9], "RPBE": [-1.12, 0.1, 11.1, 11.2, 11.3], "bonds_at_the_saddle": "Si–H 1.88 Å", "log10_prefactor": 12.3}, {"step": "Si3H8* → Si3H8(g)", "rev-vdW-DF2": [0.6, 0.6, 10.6, 11.6, 12.2], "r²SCAN+rVV10": [0.63, 0.63, 10.2, 11.3, 12.0], "optB88-vdW": [0.67, 0.67, 9.8, 10.9, 11.7], "RPBE": [-0.28, 0.0, 13.0, 13.1, 13.1], "log10_prefactor": 16.8}], "acac*": [{"step": "acac* → CH3C(CH)O* + CH3CO*", "values": "as above"}, {"step": "acac* → CH3C(O)CHC(CH2)O* + H*", "values": "as above"}]}, "the_precursor_alone": {"about": "One dose and purge of the precursor on the clean face at 400 °C, in rev-vdW-DF2's simulation.", "gases_given_off_less_taken_up_per_nm2": {"H2(g)": 3.7, "Ni(acac)2(g)": -1.1, "CH3CCH(g)": 0.14, "CO(g)": 0.064, "C2H2(g)": 0.034, "CH2CCHCCH(g)": 0.0064}, "left_on_each_nm2": {"O*": 4.2, "Si*": 2.6, "Ni*": 1.3, "CHCCH*": 1.1, "CH2CCHCCH*": 0.74, "CH2CCC*": 0.7}, "one_of_its_routes": "Ni(acac)2(g) → Ni* + 2 CH2CCHCCH* + 3 H2(g) + 4 O*", "steps": [{"step": "Ni(acac)2(g) → Ni(acac)2*", "values": "as above"}, {"step": "Ni(acac)2* → Ni(acac)* + acac*", "values": "as above"}, {"step": "Ni(acac)* → Ni* + acac*", "values": "as above"}, {"step": "acac* → CH3C(O)CHC(CH2)O* + H*", "times": "2", "values": "as above"}, {"step": "CH3C(O)CHC(CH2)O* → CH3CCHC(CH2)O* + O*", "times": "2", "values": "as above"}, {"step": "CH3CCHC(CH2)O* → CH3CCHCCH2* + O*", "times": "2", "values": "as above"}, {"step": "CH3CCHCCH2* → CH2CCHCCH2* + H*", "times": "2", "rev-vdW-DF2": [-0.06, 1.06, 2.8, 4.5, 5.7], "r²SCAN+rVV10": [-0.21, 1.08, 2.5, 4.3, 5.6], "optB88-vdW": [-0.03, 1.07, 2.7, 4.4, 5.7], "RPBE": [0.04, 1.22, 1.2, 3.2, 4.6], "bonds_at_the_saddle": "C–H 1.62 Å", "log10_prefactor": 13.9}, {"step": "CH2CCHCCH2* → CH2CCHCCH* + H*", "times": "2", "rev-vdW-DF2": [-0.17, 1.27, 0.5, 2.7, 4.2], "r²SCAN+rVV10": [-0.23, 1.29, 0.3, 2.5, 4.0], "optB88-vdW": [-0.24, 1.28, 0.3, 2.5, 4.1], "RPBE": [-0.19, 1.38, -0.7, 1.7, 3.4], "bonds_at_the_saddle": "C–H 1.66 Å", "log10_prefactor": 13.8}, {"step": "2 H* → H2*", "times": "3", "values": "as above"}, {"step": "H2* → H2(g)", "times": "3", "values": "as above"}]}, "by_thermodynamics": {"about": "Each reactant's most favourable overall reaction by itself or with the film, whatever its rate, among the calculated solids and this network's gases, by rev-vdW-DF2's free energy at 300 °C.", "Ni(acac)2": {"reaction": "25 NiSi(s) + Ni(acac)2(g) → 13 Ni2Si(s) + 2 SiO2(s) + 10 SiC(s) + 7 H2(g)", "electronic energy, and free energy at 200, 300 and 400 °C with each gas at 1 bar, in eV": {"rev-vdW-DF2": [-10.33, -14.33, -14.87, -15.39], "r²SCAN+rVV10": [-12.26, -16.26, -16.8, -17.32], "optB88-vdW": [-11.49, -15.49, -16.03, -16.55], "RPBE": [-6.59, -10.59, -11.13, -11.65]}, "agreement": "The functionals agree on the sign at 300 °C, where they differ by up to 5.67 eV, or 39% of its mean size."}, "Si3H8": {"reaction": "3 NiSi(s) + Si3H8(g) → 3 NiSi2(s) + 4 H2(g)", "electronic energy, and free energy at 200, 300 and 400 °C with each gas at 1 bar, in eV": {"rev-vdW-DF2": [-0.84, -2.31, -2.58, -2.85], "r²SCAN+rVV10": [-1.04, -2.51, -2.78, -3.06], "optB88-vdW": [-0.44, -1.91, -2.18, -2.46], "RPBE": [-0.26, -1.73, -2.0, -2.28]}, "agreement": "The functionals agree on the sign at 300 °C, where they differ by up to 0.78 eV, or 33% of its mean size."}}, "decomposition_in_the_gas": {"method": "Single points in Gaussian bases in our DFT code, on PBE0-D3(BJ) structures, for the single steps that a search with the learned potential OrbMol-v2 found likeliest. Saddles have transition-state theory's rates, and bonds that break without one a ceiling, from rejoining at every collision. The rates are for 10 Pa of the vapour in 100 Pa of N2, and are forward ones alone, so less is lost where the products rejoin. Surfaces, chains and routes of several steps aren't counted, and can be far faster. Against 5 measured rates of silanes' and aluminium alkyls' eliminations at high pressure, the rates were off by a mean factor of 18.1 in ωB97M-V, 19.8 in PBE0-D3(BJ) and 86.0 in r²SCAN-D4. As free-energy barriers, in ωB97M-V, 8 differences between them of over 0.2 eV (0.68 on average) were 29% off, and 100% had the right sign. So ωB97M-V missed our pass mark (tenfold, with differences under 50% off and 85% right in sign). No transition metal's rate was checked, nor the slowing at low pressure. These rates aren't in the simulation.", "Ni(acac)2": {"fastest_at_400_°C": "Ni(acac)2 → Ni(acac)(CH3) + CH3C(O)CHCO", "doubts": ["Some of these results are doubtful; see the notes after them."], "log10 of a ceiling on the calculated channels' forward rate per second at 200, 300 and 400 °C": {"ωB97M-V": [-10.2, -6.0, -3.0], "PBE0-D3(BJ)": [-9.4, -5.3, -2.4], "r²SCAN-D4": [-10.0, -4.3, -0.3], "ωB97M(2)": [-12.4, -6.2, -1.9], "CCSD(T)": [-10.5, -4.7, -0.6]}, "notes_on_the_results": {"doubts": ["The fastest channel, Ni(acac)2 → Ni(acac)(CH3) + CH3C(O)CHCO, needs a change of spin, so its real rate may be lower by many powers of ten.", "ωB97M-V's barrier of Ni(acac)2 → Ni(acac)(CH3) + CH3C(O)CHCO is 31 kJ/mol above CCSD(T)'s 192 (both electronic), so the main value is unsure."]}}, "Si3H8": {"fastest_at_400_°C": "Si3H8 → SiH3SiH + SiH4", "log10 of a ceiling on the calculated channels' forward rate per second at 200, 300 and 400 °C": {"ωB97M-V": [-6.4, -2.3, 0.6], "PBE0-D3(BJ)": [-8.8, -4.2, -1.2], "r²SCAN-D4": [-8.9, -4.2, -1.1], "ωB97M(2)": [-6.9, -2.7, 0.2], "CCSD(T)": [-7.0, -2.7, 0.2]}}}}, "simulated_growth": {"about": "Simulated every 25 °C. Growth is the metal's atoms a nm² in the last cycle, and counts from 0.15. It's unlimited, as in chemical vapour deposition, if it's over 30 or if a dose of the precursor by itself still deposits over a quarter as much after 200 to 1,900 s of it, on the shared steps, which lack any traps or routes that this cycle's add. That deposit may then still be changing, by tenfold or more. What one reactant deposits otherwise is named at about that share, and etching is a net loss of the metal. Such rates assume an endless supply of gas. Self-limited growth needn't be saturated, since the cycle may clear the residues that stop a reactant by itself. A window is where growth is self-limited, the metal's share of the deposit is within 9 at.% of the film's, the precursor doesn't go on depositing with its residues, and no foreign solid is named. One is named only if it's favoured at the end of every dose (in unlimited growth, of the precursor's), among the elements and the incomplete set of compounds, nearly all binary, that were calculated. The face also has to hold over one atom a nm² of each of its foreign elements, even if only in whole ligands, so a solid may be favoured within a window too. Of several, the one that gains most for each of its atoms is named, though another may be more stable. All four functionals put every checked deposition from a halide, a carbonyl or RuO4 too far uphill, by about half of its enthalpy's mean size, so a lack of growth, or etching, may be false even where they agree.", "doubt": "Any metal from the precursor by itself grows at this compound face's rates, though it would soon cover the face, so such growth may be false. The precursor's carbon has no sink in the model's main runs, so any that stays shuts the face, and limits the growth by assumption. A lack of deposition by the precursor alone, or a window's upper end, is therefore no sign that it's stable. In the other limit, if its carbon can also become graphite with no barrier, which may be too easy, the precursor alone still stops up to 650 °C in rev-vdW-DF2. Other residues, or fragments that don't reach bare C, can still shut the face, so that is no sign of stability either. Near or below the simulated amounts of O*, DFT's layers rebuild the face or react, so their saturation is unsure, and a real face may go on reacting.", "rev-vdW-DF2": {"outcomes": {"50 to 150 °C": "no growth of NiSi, with solid SiO2 favoured", "175 to 325 °C": "no growth of NiSi, with solid C favoured", "350 to 400 °C": "no growth of NiSi, with solid SiO2 favoured", "425 to 550 °C": "no growth of NiSi, with solid C favoured", "575 to 600 °C": "self-limited growth, off the film's composition, with solid C favoured", "625 to 650 °C": "unlimited growth, off the film's composition, with solid C favoured"}, "°C": [100, 150, 200, 250, 300, 350, 400], "Ni in a cycle": [0, 0, 0, 0, 0, 0, 0], "Si in a cycle": [0, 0, 0, 0, 0.0057, 0.0087, 0], "Ni from the precursor alone, with no sink for its carbon": [0, 0, 0, 0, 0, 0, 0], "Ni from the precursor alone, if its residues can form solids, and its carbon graphite, with no barrier": [0, 0, 0, 0, 0, 0, 0.0056], "still_changing_in_the_last_cycle": "375 to 450 °C", "where_the_layer_swings_from_cycle_to_cycle_so_that_the_last_ones'_mean_is_given": "600 to 650 °C", "C left in broken ligands by its first dose": [24, 17, 12, 12, 10, 10, 10], "at_400_°C_where_the_cycles_give_no_growth": {"left_on_each_nm2": {"Si*": 13, "O*": 6.5, "CH2CCC*": 1.6, "CHCCH*": 0.99}, "most_limiting_step": "None was confirmed. Making CHCCH* → CHC* + CH* ten times faster both ways raises the growth a few cycles later from 0.001 to 0.0072, the most of 28 tried that pile up no residue, but that gain fades. Over the last 20 of 200 more cycles the mean growth is 0.00052 with that haste, and 0.00078 without. No other step was followed so long."}}, "r²SCAN+rVV10": {"outcomes": {"50 to 225 °C": "no growth of NiSi, with solid SiO2 favoured", "250 to 450 °C": "no growth of NiSi, with solid C favoured", "475 to 500 °C": "no growth of NiSi, with solid SiO2 favoured", "525 to 625 °C": "no growth of NiSi, with solid C favoured", "650 °C": "self-limited growth, off the film's composition, with solid C favoured"}, "°C": [100, 150, 200, 250, 300, 350, 400], "Ni in a cycle": [0, 0, 0, 0, 0, 0, 0], "Si in a cycle": [0, 0, 0, 0, 0, 0, 0], "Ni from the precursor alone, with no sink for its carbon": [0, 0, 0, 0, 0, 0, 0], "Ni from the precursor alone, if its residues can form solids, and its carbon graphite, with no barrier": [0, 0, 0, 0, 0, 0, 0], "still_changing_in_the_last_cycle": "75 to 100 and 525 °C", "C left in broken ligands by its first dose": [25, 25, 15, 16, 17, 14, 12], "at_400_°C_where_the_cycles_give_no_growth": {"left_on_each_nm2": {"Si*": 13, "O*": 6.5, "CH2CCC*": 1.4, "CHCCH*": 1.3}, "most_limiting_step": "The face is still slowly filling with C, of which the doses remove less than they bring."}}, "optB88-vdW": {"outcomes": {"50 to 175 °C": "no growth of NiSi, with solid SiO2 favoured", "200 to 300 °C": "no growth of NiSi, with solid C favoured", "325 to 400 °C": "no growth of NiSi, with solid SiO2 favoured", "425 to 500 °C": "no growth of NiSi, with solid C favoured", "525 to 625 °C": "self-limited growth, off the film's composition, with solid C favoured", "650 °C": "unlimited growth, off the film's composition, with solid C favoured; the precursor by itself deposits more if its residues can form Ni3C (which is unstable to its elements at 300 °C, and so stands for an impure film)"}, "°C": [100, 150, 200, 250, 300, 350, 400], "Ni in a cycle": [0, 0, 0, 0, 0, 0, 0], "Si in a cycle": [0, 0, 0, 0, 0, 0, 0], "Ni from the precursor alone, with no sink for its carbon": [0, 0, 0.0075, 0, 0.0056, 0, 0], "Ni from the precursor alone, if its residues can form solids, and its carbon graphite, with no barrier": [0, 0, 0.01, 0, 0.0055, 0, 0], "still_changing_in_the_last_cycle": "450 °C", "C left in broken ligands by its first dose": [25, 15, 17, 16, 12, 11, 11], "at_400_°C_where_the_cycles_give_no_growth": {"left_on_each_nm2": {"Si*": 13, "O*": 7.3, "CH2CCC*": 1.8, "CHCCH*": 0.52}, "most_limiting_step": "C2* → 2 C*, in the dose and purge of Si3H8. Its barrier on the bare face is 1.92 eV. Made ten times faster both ways, it raises the growth a few cycles later from 0.0021 to 0.0073, the most of 29 tried that pile up no residue. Over the last 20 of 200 more cycles the mean growth is 0.007 with that haste, and 0.0018 without."}}, "RPBE": {"outcomes": {"50 to 650 °C": "no growth of NiSi"}, "°C": [100, 150, 200, 250, 300, 350, 400], "Ni in a cycle": [0, 0, 0, 0, 0, 0, 0], "Si in a cycle": [0, 0.021, 0, 0, 0, 0, 0], "Ni from the precursor alone, with no sink for its carbon": [0, 0, 0, 0, 0, 0, 0], "Ni from the precursor alone, if its residues can form solids, and its carbon graphite, with no barrier": [0, 0, 0, 0, 0, 0, 0], "still_changing_in_the_last_cycle": "100 °C", "C left in broken ligands by its first dose": [0, 0, 0, 0, 0, 0, 0], "at_400_°C_where_the_cycles_give_no_growth": {"left_on_each_nm2": {"Si*": 13}, "most_limiting_step": "Ni(acac)2* → Ni(acac)* + acac*, in the dose and purge of Ni(acac)2. Its barrier on the bare face is 0.22 eV. Made ten times faster both ways, it raises the growth a few cycles later from 5.6e-05 to 0.00053, the most of 20 tried that pile up no residue. Over the last 20 of 200 more cycles the mean growth is 0.00038 with that haste, and 5.3e-05 without."}}, "rev-vdW-DF2, if every adsorbate crowds every other": {"50 to 350 °C": "no growth of NiSi, with solid SiO2 favoured", "375 to 500 °C": "no growth of NiSi, with solid SiC favoured", "525 °C": "no growth of NiSi", "550 to 650 °C": "no growth of NiSi; the precursor by itself deposits more if its residues can form Ni3C (which is unstable to its elements at 300 °C, and so stands for an impure film)"}}, "one_simulated_cycle": {"about": "Cycle 30 of rev-vdW-DF2's simulation at 575 °C, on each nm². Only the largest amounts are given.", "doses": [{"dose": "Ni(acac)2", "gases_given_off_less_taken_up": {"CO(g)": 1.0, "H2(g)": 0.8, "Ni(acac)2(g)": -0.26, "C2H2(g)": 0.25, "CH3CCH(g)": 0.16, "CH2CCHCCH(g)": 0.012}, "left_after_its_purge": {"Si*": 12, "C2*": 2.2, "CH2CCC*": 2.1, "C*": 0.18}, "change_in_solids": {"NiSi2(s)": 0.23, "NiSi(s)": 0.027}}, {"dose": "Si3H8", "gases_given_off_less_taken_up": {"H2(g)": 0.85, "C2H2(g)": 0.26, "Si3H8(g)": -0.17}, "left_after_its_purge": {"Si*": 13, "C2*": 2.8, "CH2CCC*": 1.8, "C*": 0.2}, "change_in_solids": {"NiSi2(s)": 0.029, "NiSi(s)": -0.027}}]}, "simulated_window_up_to_400_°C": {"rev-vdW-DF2": "none", "r²SCAN+rVV10": "none", "optB88-vdW": "none", "RPBE": "none", "agreement": "No functional has one.", "rev-vdW-DF2, if every adsorbate crowds every other": "none"}}